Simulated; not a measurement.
{"material": "amorphous SiO₂/largely crystalline HfO₂ with an oxide layer of 75% B and 25% Ga", "family": "dipole layers between amorphous silica and largely crystalline hafnia", "design": {"dopant": "B", "codopant": "Ga", "share": 25}, "added_cations_1e14_per_cm2": {"B": 5.44, "Ga": 1.81}, "method": "Learned potentials made this structure. NEP89 quenched the two films, and PET-MAD relaxed them, and then, with every mass set to 25 u, melted the middle of the stack at 5000 K, held it at 3200 K for 4.5 ps, cooled it to 1400 K in 9 ps and then to 100 K, and relaxed it. r²SCAN at 500 eV (PAW, Γ point, dipole correction) then relaxed it for up to 12 steps, towards 0.12 eV/Å. Atoms tagged 0 stayed where the potentials put them, and those tagged 2 moved as one body. The undoped stacks' and crystalline oxides' values were calculated beforehand in the DFT code, with the same PAW files. A threshold shift is the vacuum step of a blank, which is the same stack with a layer of HfO₂, less this stack's.", "check_against_measurements": "This method missed its check: for six elements, differences between mean shifts were 0.32 V off, where 0.25 was allowed and predicting no change gives 0.44. That supports a large change's direction, and not its size. The other quantities are unchecked. No measured shift was compared for B. No measured shift was compared for Ga.", "limits": "There is no silicon channel, gate metal or fixed charge, and the layer was put at the interface by hand. The potentials have no explicit long-range electrostatics. PET-MAD's energies favour large dipoles more than r²SCAN's do, so it probably exaggerates differences between layers. The slab's free faces can set its gap. The melt's height is fixed by an assumed volume for each oxide, which the added thickness mostly repeats.", "note": "This is one small glass. Its step scatters from glass to glass by 0.6 to 1.2 V, depending on the layer, so only the mean of many is a prediction. A state's shares are as the DFT code divides it among the atoms, and another division would give other shares.", "zero_of_the_shifts": "The blank only adds HfO₂ to HfO₂, which should shift nothing, yet its vacuum step lies 0.26 ± 0.05 V from that of the stack with no layer, for an unknown cause. So the zero of these shifts is unsure by about that much, and those from the blank were mostly more negative than the measured ones.", "threshold_shift_of_all_cells_V": {"mean": 0.026, "standard_error": 0.08, "cells": 128, "mean_from_the_stack_with_no_layer": 0.29}, "r2SCAN": {"vacuum_step_hafnia_less_silica_eV": -0.552, "slab_gap_eV": 4.147, "highest_filled_state_shares": {"O": 0.95, "Si": 0.0, "Hf": 0.04, "B": 0.01, "Ga": 0.01}, "lowest_empty_state_shares": {"O": 0.57, "Si": 0.11, "Hf": 0.02, "B": 0.01, "Ga": 0.29}, "threshold_shift_V": -1.225, "largest_force_left_eV_per_angstrom": 0.325, "dopants": {"B": {"effective_coordination_number": 2.99, "oxygen_bond_angstrom": 1.374, "share_of_its_oxygens_on_Si": 0.27, "share_of_its_oxygens_on_Hf": 0.53}, "Ga": {"effective_coordination_number": 3.88, "oxygen_bond_angstrom": 1.843, "share_of_its_oxygens_on_Si": 0.38, "share_of_its_oxygens_on_Hf": 0.62}}, "Si_O_Si_bridges": 43, "oxygens_on_one_Si": 10, "O_O_bonds": 0}, "structure_from_the_learned_potentials": {"cell_angstrom": [10.5, 10.5, 29.0], "elements": "O O Si O Si Si Si O O O O Si O O O O O O O Si O Si O Si O Si Si O O Si O Si O O O O O Si O O Si O Si Si O O Si O O O O Si Si O O O Si O Si O O O O O O O O Si O Si Si O O O O O Hf O O Hf Hf Hf O O Hf O O O O O Hf O O Hf Hf Hf Hf O O O O O Hf O Hf O O O Hf O O O O O O O Hf Hf Hf Hf Hf O Hf Hf O O O O O O Hf O O Hf O O O Hf O O Hf O O O B O O O Ga O O O Ga O O B B B B B O O O O", "tags": "10101110010010010110101010010010010000111011101000000100111001110110001011212111111121122221121212111121122121122222111111212111111121111221111111111111111111111111", "positions_angstrom": [[3.443, 1.311, 10.026], [4.858, 1.587, 7.658], [4.944, 6.816, 9.504], [4.294, 5.002, 6.736], [0.742, 3.515, 11.56], [2.38, 0.836, 11.169], [2.444, 7.003, 13.473], [9.667, 4.363, 6.141], [8.791, 8.791, 8.284], [1.39, 2.049, 11.619], [9.619, 6.216, 7.804], [8.195, 3.984, 6.761], [4.202, 5.814, 10.518], [8.882, 0.385, 5.189], [7.023, 5.058, 6.405], [10.006, 3.569, 10.515], [2.601, 3.229, 5.925], [1.471, 10.158, 10.566], [7.656, 2.361, 10.584], [2.325, 1.642, 6.025], [3.314, 5.752, 12.959], [7.65, 1.052, 6.035], [3.478, 7.794, 14.527], [9.894, 7.629, 8.54], [5.399, 8.434, 12.558], [5.708, 5.776, 6.993], [1.197, 8.036, 6.265], [7.232, 5.883, 13.277], [0.794, 8.129, 7.862], [0.125, 5.529, 6.71], [5.67, 8.108, 10.091], [8.999, 10.402, 8.29], [2.305, 1.253, 7.629], [2.031, 7.968, 12.276], [0.942, 1.291, 5.283], [7.701, 0.554, 7.587], [5.988, 5.991, 8.581], [3.509, 1.893, 8.535], [6.86, 10.225, 11.108], [7.762, 7.696, 11.496], [3.406, 4.91, 11.585], [0.524, 9.231, 5.412], [6.467, 8.66, 11.359], [4.924, 8.582, 14.092], [0.285, 3.929, 13.134], [8.339, 3.732, 8.358], [10.347, 5.463, 13.654], [3.242, 3.494, 8.545], [4.696, 9.592, 7.101], [5.389, 7.23, 6.331], [7.774, 2.646, 5.982], [4.857, 0.524, 6.4], [4.173, 8.086, 7.009], [7.873, 5.049, 10.748], [3.883, 7.493, 8.503], [3.593, 0.827, 5.416], [8.447, 3.693, 10.012], [6.05, 7.956, 15.037], [8.084, 6.162, 11.942], [1.544, 5.079, 7.37], [6.196, 0.616, 5.502], [0.25, 1.279, 15.697], [3.217, 0.346, 12.474], [10.286, 7.533, 10.108], [0.556, 6.672, 5.644], [9.115, 0.368, 9.831], [1.88, 4.588, 11.107], [10.387, 0.167, 5.769], [2.803, 8.039, 6.148], [2.924, 4.26, 7.14], [8.078, 0.825, 11.001], [10.269, 0.291, 7.38], [5.037, 2.701, 20.727], [8.62, 0.837, 21.046], [6.146, 4.459, 21.987], [7.421, 6.043, 19.415], [1.872, 6.205, 22.964], [5.092, 6.157, 20.311], [8.488, 1.948, 14.457], [1.301, 2.137, 19.275], [7.284, 6.322, 15.215], [4.319, 2.491, 17.781], [7.588, 10.081, 19.267], [8.635, 8.281, 20.964], [9.557, 0.956, 22.742], [7.668, 2.795, 19.406], [3.495, 1.118, 19.246], [6.145, 0.958, 21.994], [8.343, 2.706, 23.088], [3.201, 7.957, 22.925], [7.034, 6.211, 21.369], [2.749, 6.174, 21.123], [4.633, 10.167, 14.269], [1.872, 9.702, 22.967], [3.956, 7.897, 20.997], [7.035, 2.707, 21.369], [8.8, 4.637, 18.705], [8.341, 6.201, 23.084], [8.77, 3.137, 17.054], [4.315, 3.229, 15.954], [1.166, 0.141, 19.86], [2.64, 3.455, 18.457], [9.559, 4.457, 22.729], [10.047, 8.528, 18.583], [5.918, 9.675, 18.077], [3.197, 0.954, 22.915], [0.12, 2.698, 22.025], [9.305, 5.175, 14.863], [7.035, 9.708, 21.372], [8.609, 4.52, 20.966], [0.208, 3.809, 19.01], [8.34, 9.702, 23.095], [0.119, 6.204, 22.028], [0.119, 9.702, 22.037], [6.144, 7.958, 21.996], [0.832, 4.452, 23.802], [4.124, 4.466, 21.138], [4.184, 0.899, 21.157], [9.77, 9.933, 19.854], [10.343, 7.804, 16.874], [8.001, 1.485, 17.954], [9.815, 1.08, 18.605], [9.557, 7.957, 22.737], [1.527, 5.016, 17.648], [3.199, 4.458, 22.914], [3.63, 5.849, 17.807], [2.951, 9.677, 21.263], [2.892, 8.255, 19.06], [10.149, 5.944, 17.851], [7.578, 10.046, 16.668], [5.795, 5.736, 18.102], [5.226, 9.629, 20.143], [0.832, 0.957, 23.811], [9.906, 3.05, 15.415], [4.14, 3.493, 11.896], [5.402, 3.876, 18.51], [5.515, 5.328, 15.823], [1.871, 2.704, 22.962], [0.83, 7.951, 23.809], [3.992, 9.737, 17.293], [3.449, 7.717, 17.165], [5.923, 1.209, 17.784], [8.807, 0.78, 12.435], [2.501, 2.744, 21.042], [4.754, 3.086, 13.055], [0.824, 9.552, 16.394], [1.049, 4.016, 16.102], [8.344, 10.019, 14.367], [2.586, 10.088, 18.65], [1.081, 6.401, 14.143], [5.211, 4.031, 13.914], [1.653, 6.944, 16.695], [1.02, 8.496, 10.929], [8.597, 8.058, 15.706], [1.793, 0.95, 17.46], [4.993, 4.173, 15.258], [8.119, 9.42, 15.576], [8.516, 0.781, 13.797], [4.242, 0.605, 13.339], [0.931, 0.42, 16.491], [4.936, 1.774, 13.359], [7.596, 5.524, 17.079], [5.53, 7.727, 17.716], [9.662, 6.167, 12.381]]}, "structure_after_r2SCAN": {"cell_angstrom": [10.5, 10.5, 29.0], "elements": "O O Si O Si Si Si O O O O Si O O O O O O O Si O Si O Si O Si Si O O Si O Si O O O O O Si O O Si O Si Si O O Si O O O O Si Si O O O Si O Si O O O O O O O O Si O Si Si O O O O O Hf O O Hf Hf Hf O O Hf O O O O O Hf O O Hf Hf Hf Hf O O O O O Hf O Hf O O O Hf O O O O O O O Hf Hf Hf Hf Hf O Hf Hf O O O O O O Hf O O Hf O O O Hf O O Hf O O O B O O O Ga O O O Ga O O B B B B B O O O O", "tags": "10101110010010010110101010010010010000111011101000000100111001110110001011212111111121122221121212111121122121122222111111212111111121111221111111111111111111111111", "positions_angstrom": [[3.51, 1.265, 10.001], [4.858, 1.587, 7.658], [5.002, 6.892, 9.492], [4.294, 5.002, 6.736], [0.866, 3.556, 11.39], [2.44, 0.827, 11.146], [2.567, 7.01, 13.358], [9.667, 4.363, 6.141], [8.791, 8.791, 8.284], [1.457, 2.075, 11.499], [9.619, 6.216, 7.804], [8.195, 3.984, 6.761], [4.31, 5.975, 10.612], [8.882, 0.385, 5.189], [7.023, 5.058, 6.405], [10.082, 3.605, 10.416], [2.601, 3.229, 5.925], [1.517, 10.15, 10.567], [7.723, 2.396, 10.58], [2.325, 1.642, 6.025], [3.256, 5.595, 12.982], [7.65, 1.052, 6.035], [3.65, 7.807, 14.322], [9.894, 7.629, 8.54], [5.564, 8.375, 12.447], [5.708, 5.776, 6.993], [1.197, 8.036, 6.265], [7.372, 5.911, 13.161], [0.794, 8.129, 7.862], [0.125, 5.529, 6.71], [5.773, 8.215, 9.962], [8.999, 10.402, 8.29], [2.305, 1.253, 7.629], [2.284, 7.849, 12.024], [0.942, 1.291, 5.283], [7.701, 0.554, 7.587], [5.988, 5.991, 8.581], [3.509, 1.893, 8.535], [6.988, 10.261, 11.14], [7.881, 7.71, 11.333], [3.487, 4.931, 11.519], [0.524, 9.231, 5.412], [6.597, 8.688, 11.255], [5.112, 8.59, 13.974], [0.478, 3.98, 12.978], [8.339, 3.732, 8.358], [10.476, 5.509, 13.499], [3.242, 3.494, 8.545], [4.696, 9.592, 7.101], [5.389, 7.23, 6.331], [7.774, 2.646, 5.982], [4.857, 0.524, 6.4], [4.173, 8.086, 7.009], [7.939, 5.078, 10.66], [3.883, 7.493, 8.503], [3.593, 0.827, 5.416], [8.501, 3.711, 9.982], [6.141, 7.93, 14.999], [8.199, 6.196, 11.825], [1.544, 5.079, 7.37], [6.196, 0.616, 5.502], [1.017, 1.221, 15.22], [3.264, 0.378, 12.465], [10.325, 7.548, 10.089], [0.556, 6.672, 5.644], [9.17, 0.394, 9.823], [1.995, 4.62, 10.917], [10.387, 0.167, 5.769], [2.803, 8.039, 6.148], [2.924, 4.26, 7.14], [8.176, 0.882, 11.023], [10.269, 0.291, 7.38], [5.602, 2.315, 20.505], [9.204, 0.562, 20.641], [6.742, 4.126, 21.593], [7.983, 5.76, 19.034], [2.467, 5.873, 22.57], [5.685, 5.873, 19.995], [8.812, 1.538, 14.802], [1.789, 1.898, 18.926], [7.56, 6.189, 15.11], [4.83, 2.185, 17.524], [8.135, 9.652, 18.933], [9.282, 7.963, 20.546], [10.152, 0.624, 22.348], [8.152, 2.547, 18.907], [3.976, 0.802, 18.864], [6.74, 0.626, 21.6], [8.938, 2.374, 22.694], [3.796, 7.624, 22.531], [7.63, 5.879, 20.975], [3.318, 5.852, 20.731], [4.867, 10.188, 14.083], [2.467, 9.37, 22.573], [4.503, 7.569, 20.607], [7.63, 2.375, 20.975], [9.362, 4.368, 18.372], [8.936, 5.868, 22.69], [9.54, 3.011, 16.741], [5.031, 3.026, 15.752], [1.641, -0.041, 19.543], [2.949, 2.951, 17.681], [10.154, 4.125, 22.335], [10.83, 8.382, 18.045], [6.45, 9.404, 17.764], [3.792, 0.622, 22.521], [0.715, 2.366, 21.632], [9.481, 5.125, 14.683], [7.63, 9.376, 20.978], [9.182, 4.182, 20.574], [0.806, 3.674, 18.755], [8.936, 9.37, 22.701], [0.714, 5.872, 21.634], [0.714, 9.37, 21.643], [6.74, 7.626, 21.602], [1.427, 4.119, 23.408], [4.729, 4.127, 20.729], [4.779, 0.524, 20.778], [10.28, 9.632, 19.408], [10.883, 7.542, 16.358], [8.561, 1.326, 17.321], [10.247, 0.802, 18.146], [10.152, 7.624, 22.344], [2.022, 4.821, 17.346], [3.794, 4.126, 22.52], [4.028, 5.572, 17.636], [3.466, 9.347, 20.847], [3.475, 7.956, 18.701], [10.597, 5.733, 17.428], [8.067, 9.811, 16.377], [6.211, 5.402, 17.927], [5.77, 9.342, 19.808], [1.427, 0.624, 23.417], [10.55, 2.889, 15.051], [4.245, 3.507, 11.7], [5.485, 3.654, 18.563], [5.692, 5.331, 15.586], [2.466, 2.371, 22.568], [1.426, 7.619, 23.415], [4.547, 9.389, 16.951], [4.108, 7.395, 16.768], [6.466, 0.959, 17.49], [8.894, 1.001, 12.469], [3.04, 2.532, 20.584], [4.928, 3.083, 12.818], [0.958, 9.341, 15.572], [1.51, 4.06, 15.637], [8.563, 9.745, 14.031], [3.023, 9.735, 18.34], [1.1, 6.597, 14.024], [5.418, 4.033, 13.653], [2.221, 6.789, 16.401], [1.124, 8.466, 10.848], [8.903, 7.807, 15.402], [2.173, 0.316, 17.046], [5.36, 4.103, 15.022], [8.488, 9.151, 15.271], [8.73, 0.614, 13.809], [4.406, 0.617, 13.186], [1.378, 0.091, 15.942], [5.136, 1.764, 13.075], [7.864, 5.026, 16.759], [6.133, 7.38, 17.539], [9.788, 6.167, 12.213]]}, "run_times": ["melt and quench of 2 cells with the learned potential PET-MAD, 64 runs (164 atoms): 2,203 to 5,410 s each on 4 vCPUs (AMD EPYC, Intel Xeon).", "r²SCAN relaxation, 128 runs (164 atoms): 99 to 746 s each on 16 vCPUs (AMD EPYC, Intel Xeon).", "HSE06 single point, 4 runs (164 atoms): 382 to 985 s each on 16 vCPUs (AMD EPYC, Intel Xeon)."]}